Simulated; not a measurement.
{"formula": "Li2CO3", "space_group": "C2/c", "property": "the electronic and static permittivities, Born charges and optical vibrations at Γ", "method": {"name": "the dielectric response, starting from the crystal as relaxed in r²SCAN+D4", "program": "our DFT code", "run_in": "r²SCAN+D4", "as_run": ["Our DFT code calculated the response to a field by perturbation theory in r²SCAN, and the vibrations at Γ from displacements in r²SCAN+D4, for the relaxed crystal."], "by_quantity": ["birefringence: r²SCAN, of the electrons alone, at long wavelengths; in size", "electronic permittivity: r²SCAN", "refractive index: r²SCAN, of the electrons alone, at long wavelengths"], "in_general": "Perturbation theory gives the electronic permittivity and, except in most magnets, the Born charges. Where it can't take the ground state's functional, another stands in. Harmonic vibrations give the ions' part. Against measurements, r²SCAN's electronic permittivity was typically 5% off (HSE06's 2%), at worst 31% high or 66% low, and the top frequency 3%. Across 120 crystals, r²SCAN's static permittivity was typically 4% off below 20, and 21% above. Our DFT code gives the electrons' response and force constants. A repeat uses VASP. Our own scripts take slopes where runs give only forces or Berry phases, impose symmetry and sum rules, find the modes, and apply Gonze and Lee's formulas."}, "notes": ["Our DFT code calculated the response to a field by perturbation theory in r²SCAN, and the vibrations at Γ from displacements in r²SCAN+D4, for the relaxed crystal."], "structure": {"cell": {"a": 8.316, "b": 4.965, "c": 6.079, "beta": 114.34}, "sites": [["Li", "8f", 0.1963, 0.0538, 0.3347], ["C", "4e", 0, 0.5669, 0.25], ["O", "4e", 0, 0.8232, 0.25], ["O", "8f", 0.1467, 0.436, 0.3132]], "relaxed_in": "r²SCAN+D4", "starting_structure": "a measured one from the Crystallography Open Database"}, "values": {"electronic_permittivity": "2.35 (in r²SCAN)", "static_permittivity": 5.3, "refractive_index": "1.532 (in r²SCAN)", "birefringence": "0.141 (in r²SCAN)", "lowest_optical_vibration_at_Γ_in_cm⁻¹": 98, "highest_vibration_at_Γ_without_the_longitudinal_shift_in_cm⁻¹": 1491, "highest_vibration_at_Γ_with_the_longitudinal_shift_in_cm⁻¹": 1627}, "notes_on_the_results": {"notes": ["Electronic permittivity ε∞, with the ions held: 2.49 along b, and from 2.06 to 2.49 in the plane of a and c, with a mean of 2.35. Well below the gap and above the vibrations, the mean gives a refractive index of 1.532, and the birefringence is 0.141.", "Born charges in e, as means over directions: Li +1.05, C +2.08 (principal values +0.48, +2.85 and +2.90), O1 −1.37 (principal values −2.27, −1.14 and −0.70), O2 −1.41 (principal values −2.32, −1.04 and −0.86).", "Static permittivity, with the ions free and the cell held: 4.79 along b, and from 4.89 to 6.16 in the plane of a and c, with a mean of 5.28. Of the 2.93 that the ions add to the mean, 0.65 comes from the vibration at 361 cm⁻¹ (kinetic energy 67% Li and 29% O), 0.62 from that at 137 cm⁻¹ (87% O and 13% Li) and 0.38 from that at 514 cm⁻¹ (82% Li and 15% O). The polar vibrations' mean frequency, weighted by what each adds and taken over inverse squares, is 255 cm⁻¹.", "Optical vibrations at Γ, without the longitudinal shift, run from 98 to 1491 cm⁻¹, and number 33. The lowest one's kinetic energy is 81% O and 12% C, and the highest one's 73% C and 27% O. With the field that a long polar wave brings, the highest frequency in any direction is 1627 cm⁻¹."]}, "run_times": {"this_calculation": ["Our DFT code, r²SCAN+D4 finite-difference Γ-point phonons with their ground state (12 atoms, 72 k-points): 3.6 min on 16 vCPUs (Intel Xeon).", "Our DFT code, r²SCAN DFPT permittivity and Born charges with their ground state (12 atoms, 72 k-points): 13 s on 16 vCPUs (AMD EPYC).", "Together these used 61 vCPU-minutes."]}}